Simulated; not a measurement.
{"formula": "VSe2", "space_group": "P6_3/mmc", "property": "Bader charges", "method": {"name": "r²SCAN+rVV10, with Bader's analysis of the density", "program": "our DFT code", "known_error": "In our tests on over 100 crystals, our DFT code's and VASP's mean charges of an element differed by 0.01 e in the median, and by about 0.3 e at most, in perchlorates, where our DFT code's match a calculation with all the electrons."}, "notes": ["A Bader charge is not an oxidation state: in a salt it's usually smaller, and in an alloy it also counts how the atoms share the space.", "Our own script averages the atoms' charges, and gives any maximum of the density on a bond between two like atoms of a non-metal or metalloid to those atoms.", "Electrons between the atoms, as in an electride, count as an atom's unless the density has a maximum there.", "The remaining notes are on the crystal's structure and ground state.", "Without a U, r²SCAN+rVV10 can turn an insulating sulfide or selenide with moments into a metal, as r²SCAN did GaV₄S₈ in our tests, though most such metals had no gap in HSE06 either.", "r²SCAN+rVV10 can give a metal moments that are too large, or that the real one lacks, and can choose the wrong order."], "caution": "The crystal's structure or ground state is in some doubt; see the notes after the results.", "values": {"mean_charges_e": {"V": 1.38, "Se": -0.69}, "mean_basin_volumes_Å3": {"V": 9.8, "Se": 25.9}}, "structure": {"cell": {"a": 3.37, "c": 25.029}, "sites": [["V", "2a", 0, 0, 0], ["V", "2b", 0, 0, 0.25], ["Se", "4f", "1/3", "2/3", 0.0618], ["Se", "4f", "1/3", "2/3", 0.6873]], "relaxed_in": "r²SCAN+rVV10", "starting_structure": "a calculated one from the Alexandria database"}, "ground_state": {"method": "r²SCAN+rVV10", "program": "our DFT code", "energy_above_hull_meV_per_atom": 10, "magnetic_order": "ferrimagnetic", "kind_of_order_is_decided_in_this_method": false}, "notes_on_the_results": {"notes": ["The remaining notes are on the crystal's structure and ground state.", "The magnetic order is undecided, since the lowest states are too close to rank with confidence."]}, "run_times": {"this_property": ["Our DFT code, r²SCAN+rVV10 single point with Bader charges (12 atoms, 450 k-points, spin-polarised): 39 s on 16 vCPUs (AMD EPYC)."]}}